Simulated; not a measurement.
{"formula": "Ca6PN2Br3", "space_group": "C2/m", "property": "spin–orbit splittings at the band edges", "method": {"name": "r²SCAN with spin–orbit coupling", "program": "dft", "known_error": "In our tests on 11 semiconductors with no atom heavier than tellurium, r²SCAN's split-off energies were typically 5% under the measured ones (in Carrier and Wei, arXiv:cond-mat/0403409), while its gaps are usually too narrow, and its spin splittings have had only one test against measurement (Sakano et al., arXiv:1205.3005)."}, "notes": ["The bands, and so the gap, were made self-consistent with spin–orbit coupling, with no atom moved.", "The crystal has an inversion, which with time reversal keeps every level twofold, so no band's spins are split.", "Coordinates of k are in the reciprocal axes of the conventional cell.", "The remaining notes are on the crystal's structure and ground state.", "The gap in r²SCAN is typically 20 to 30% too narrow, by our tests."], "values": {"r²SCAN_gap_without_the_coupling_eV": 2.42, "r²SCAN_gap_with_the_coupling_eV": 2.42, "valence_top_at": "zone-boundary point k = (0, 1, 0)", "conduction_bottom_at": "zone-boundary point k = (0.5, 0.5, −0.5)", "valence_spin_splitting_meV": 0, "valence_spin_splitting_coefficient_α_eV_Å": 0, "conduction_spin_splitting_meV": 0, "conduction_spin_splitting_coefficient_α_eV_Å": 0}, "structure": {"cell": {"a": 6.699, "b": 11.599, "c": 7.307, "beta": 107.82}, "sites": [["Ca", "4i", 0.3044, 0, 0.8164], ["Ca", "8j", 0.2443, 0.1829, 0.1841], ["P", "2a", 0, 0, 0], ["N", "4g", 0, 0.3334, 0], ["Br", "2d", 0, 0.5, 0.5], ["Br", "4h", 0, 0.164, 0.5]], "relaxed_in": "r²SCAN", "starting_structure": "a calculated one from the Alexandria database"}, "ground_state": {"method": "r²SCAN", "program": "dft", "energy_above_hull_meV_per_atom": 31, "magnetic_order": "none"}, "notes_on_the_results": {"notes": ["Without the coupling, neither edge is a threefold level that lies clear of the other bands, so no split-off energy is given."]}, "run_times": {"this_property": ["r²SCAN+SOC single point with band energies (12 atoms, 32 k-points, with a search for the band edges over many further k-points): 17 s on 16 vCPUs (Intel Xeon)."]}}